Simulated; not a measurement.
{"formula": "Fe2GeO4", "space_group": "Fd-3m", "property": "relaxed structure and ground state", "method": {"name": "r²SCANh", "program": "dft", "in_general": "The crystal is relaxed with density functional theory in a plane-wave PAW code, using r²SCANh, a hybrid of r²SCAN with a tenth of exact exchange, with spin. DFT starts from a learned potential's guess (PET-MAD or PET-OMat) where that lies near the starting structure, and from the starting structure too where the guess goes far. A few collinear magnetic orders are tried wherever a moment survives, and the relaxation keeps the starting symmetry unless such an order lowers it. All this is at 0 K, for perfectly ordered crystals, without zero-point energy, spin–orbit coupling, a Hubbard U or long-range dispersion forces. Here r²SCAN relaxes each crystal first and searches its magnetic orders. r²SCANh then relaxes it again on a coarser k-mesh, and its energy is corrected to the usual mesh by the change that r²SCAN shows between the two. That leaves an error of about 2 meV per atom in an insulator, and up to 20 in a metal. Where both functionals give a crystal no moments and a gap of over 0.15 eV, and r²SCAN shows that the coarser mesh displaces its structure, that is corrected in the same way."}, "values": {"volume_Å3_per_atom": 10.55, "density_g_per_cm3": 5.58, "formation_energy_eV_per_atom": -1.694, "band_gap_eV": 1.46, "least_direct_gap_eV": 1.57, "magnetic_order": "antiferromagnetic", "net_spin_moment_μB_per_formula_unit": 0.0, "largest_atomic_spin_moment_μB": 3.49}, "structure": {"origin_choice": 2, "cell": {"a": 8.391}, "sites": [["Fe", "16c", 0, 0, 0], ["Ge", "8b", 0.375, 0.375, 0.375], ["O", "32e", 0.2531, 0.2531, 0.2531]], "relaxed_in": "r²SCANh", "starting_structure": "a measured one from the Crystallography Open Database", "before_relaxation": {"space_group": "Fd-3m", "origin_choice": 2, "cell": {"a": 8.413}, "sites": [["Fe", "16c", 0, 0, 0], ["Ge", "8b", 0.375, 0.375, 0.375], ["O", "32e", 0.2534, 0.2534, 0.2534]]}}, "measured": ["Measured at an unlisted temperature: a = 8.413 Å (Welch et al., Mineralogical Magazine, 2001; COD 9009520). The relaxed volume is 0.8% smaller. In the measured cell, the relaxed fractional coordinates put every atom within 0.01 Å of its measured place."], "notes_on_the_results": {"notes": ["Relaxed Fe₂GeO₄: space group Fd-3m, 14 atoms in the primitive cell, 10.55 Å³ per atom, 5.58 g/cm³", "Neighbours: Fe has 6 O at 2.12 Å [FeO₆ octahedron]. Ge has 4 O at 1.77 Å [GeO₄ tetrahedron]. O has 1 Ge at 1.77 Å and 3 Fe at 2.12 Å. The shortest Fe–Fe distance is 2.97 Å, Fe–Ge 3.48 Å and Ge–Ge 3.63 Å.", "Formation energy: −1.694 eV per atom, from ferromagnetic bcc Fe (space group Im-3m), Ge (space group Fd-3m) and O₂ molecules.", "Magnetism: antiferromagnetic, with no net moment. Spins are opposed in 1/4 of the Fe–Fe pairs at 2.97 Å. The spins form (111) layers 2.4 Å apart, two up and two down. The moments within atomic spheres, whose radii are about 0.4 of each atom's shortest bond and so grow with it, are Fe ±3.48; O ±0.11 and ±0.03 μB. r²SCAN searched the magnetic orders from six collinear starts. r²SCANh ran two states with opposed spins, and the lowest was then relaxed in it, as were parallel spins. In r²SCANh it lies 4.8 meV per Fe below them. In r²SCAN itself, the best order with opposed spins lies 5.4 meV per Fe above parallel spins.", "r²SCAN had relaxed the crystal to 10.52 Å³ per atom.", "Band gap (r²SCANh): 1.46 eV, indirect. The least direct gap is 1.57 eV. That is in the zone of the magnetic cell, which is twice as large as the crystal's primitive cell and folds its bands. On this structure r²SCAN's gap is 0.27 eV, and its least direct gap is 0.35 eV."]}, "run_times": {"this_calculation": ["r²SCAN single point, 11 runs (spin-polarised): from 11 s (14 atoms, 5×5×5 k-mesh, light settings) to 84 s (28 atoms, 64 k-points) on 4 vCPUs, summing to 8.1 min.", "r²SCAN single point, 5 runs (spin-polarised): from 11 s (14 atoms, 864 k-points) to 4.2 min (28 atoms, 338 k-points) on 16 vCPUs, summing to 9.4 min.", "r²SCAN relaxation, 2 runs (spin-polarised): 20 s (14 atoms, 7×7×7 k-mesh, 4 steps) and 81 s (28 atoms, 64 k-points, 5 steps) on 16 vCPUs (AMD EPYC).", "r²SCAN single point, 3 runs: from 5 s (14 atoms, 5×5×5 k-mesh, light settings) to 26 s (28 atoms, 64 k-points, spin-polarised) on 4 vCPUs, summing to 52 s.", "r²SCAN single point (28 atoms, 338 k-points, spin-polarised): 99 s on 16 vCPUs (Intel Xeon).", "r²SCAN relaxation (28 atoms, 338 k-points, spin-polarised, 7 steps): 71 s on 16 vCPUs (AMD EPYC).", "r²SCAN+U single point, 13 runs: from 4 s (14 atoms, 4×4×4 k-mesh, light settings) to 62 s (28 atoms, 32 k-points, spin-polarised, light settings) on 4 vCPUs (Intel Xeon), summing to 6.5 min.", "r²SCAN+U single point (28 atoms, 216 k-points, spin-polarised): 7.6 min on 16 vCPUs (Intel Xeon).", "r²SCAN+U search for the lowest filling of the orbitals, 2 runs (spin-polarised, light settings): 2.2 min (28 atoms, 8 k-points) and 7.5 min (14 atoms, 16 k-points) on 4 vCPUs (Intel Xeon).", "r²SCANh single point, 3 runs (28 atoms, 64 k-points, spin-polarised): 1.7 to 2.6 min each on 32 vCPUs (Intel Xeon), summing to 6.8 min.", "r²SCANh single point (28 atoms, 36 k-points, spin-polarised): 50 s on 16 vCPUs (AMD EPYC).", "PBEsol+U single point, 6 runs (28 atoms, spin-polarised): from 9 s (8 k-points) to 34 s (16 k-points) on 4 vCPUs (Intel Xeon), summing to 1.9 min.", "PBEsol+U search for the lowest filling of the orbitals, 3 runs (28 atoms, spin-polarised, light settings): from 50 s (8 k-points) to 7.1 min (16 k-points) on 4 vCPUs (Intel Xeon), summing to 15 min.", "r²SCANh single point, 3 runs (28 atoms, 64 k-points, spin-polarised): 4.4 to 9.7 min each on 32 vCPUs, summing to 20 min.", "r²SCANh relaxation, 3 runs (28 atoms, 64 k-points, spin-polarised): from 3.2 min (5 steps) to 5.5 min (6 steps) on 32 vCPUs, summing to 14 min.", "r²SCAN single point with band energies, 2 runs (28 atoms, 338 k-points, spin-polarised): 1.8 min (bands at 32 k-points) and 4.3 min (bands at 70 k-points) on 16 vCPUs.", "r²SCANh single point with band energies (28 atoms, 36 k-points, bands at 1 k-point, spin-polarised): 82 s on 16 vCPUs (AMD EPYC).", "Together these used 32 vCPU-hours."]}}